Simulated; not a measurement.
{"material": "amorphous SiO₂/largely crystalline HfO₂ with an oxide layer of 75% Al and 25% Ac", "family": "dipole layers between amorphous silica and largely crystalline hafnia", "design": {"dopant": "Ac", "codopant": "Al", "share": 75}, "added_cations_1e14_per_cm2": {"Ac": 1.81, "Al": 5.44}, "method": "Learned potentials made this structure. NEP89 quenched the two films, and PET-MAD relaxed them, and then, with every mass set to 25 u, melted the middle of the stack at 5000 K, held it at 3200 K for 4.5 ps, cooled it to 1400 K in 9 ps and then to 100 K, and relaxed it. r²SCAN at 500 eV (PAW, Γ point, dipole correction) then relaxed it for up to 12 steps, towards 0.12 eV/Å. Atoms tagged 0 stayed where the potentials put them, and those tagged 2 moved as one body. The undoped stacks' and crystalline oxides' values were calculated beforehand in the DFT code, with the same PAW files. A threshold shift is the vacuum step of a blank, which is the same stack with a layer of HfO₂, less this stack's.", "check_against_measurements": "This method missed its check: for six elements, differences between mean shifts were 0.32 V off, where 0.25 was allowed and predicting no change gives 0.44. That supports a large change's direction, and not its size. The other quantities are unchecked. No measured shift was compared for Ac. Measured with Al alone, in other stacks: +40 mV for each 10¹⁴/cm² (Suarez-Segovia et al., IEEE Electron Device Letters), and +0.12 V for 0.56 nm of its oxide (Zheng et al., IEEE Transactions on Electron Devices, 2022).", "limits": "There is no silicon channel, gate metal or fixed charge, and the layer was put at the interface by hand. The potentials have no explicit long-range electrostatics. PET-MAD's energies favour large dipoles more than r²SCAN's do, so it probably exaggerates differences between layers. The slab's free faces can set its gap. The melt's height is fixed by an assumed volume for each oxide, which the added thickness mostly repeats.", "note": "This is one small glass. Its step scatters from glass to glass by 0.6 to 1.2 V, depending on the layer, so only the mean of many is a prediction. A state's shares are as the DFT code divides it among the atoms, and another division would give other shares.", "zero_of_the_shifts": "The blank only adds HfO₂ to HfO₂, which should shift nothing, yet its vacuum step lies 0.26 ± 0.05 V from that of the stack with no layer, for an unknown cause. So the zero of these shifts is unsure by about that much, and those from the blank were mostly more negative than the measured ones. This layer's mean shift is negative from the blank and positive from the stack with no layer, so the calculation doesn't show which way it moves a threshold.", "threshold_shift_of_all_cells_V": {"mean": -0.082, "standard_error": 0.082, "cells": 128, "mean_from_the_stack_with_no_layer": 0.183}, "r2SCAN": {"vacuum_step_hafnia_less_silica_eV": -1.786, "slab_gap_eV": 3.997, "highest_filled_state_shares": {"O": 0.96, "Si": 0.03, "Hf": 0.0, "Al": 0.01, "Ac": 0.0}, "lowest_empty_state_shares": {"O": 0.41, "Si": 0.0, "Hf": 0.59, "Al": 0.0, "Ac": 0.01}, "threshold_shift_V": 0.227, "largest_force_left_eV_per_angstrom": 0.107, "dopants": {"Ac": {"effective_coordination_number": 6.18, "oxygen_bond_angstrom": 2.615, "share_of_its_oxygens_on_Si": 0.54, "share_of_its_oxygens_on_Hf": 0.62}, "Al": {"effective_coordination_number": 4.28, "oxygen_bond_angstrom": 1.806, "share_of_its_oxygens_on_Si": 0.57, "share_of_its_oxygens_on_Hf": 0.48}}, "Si_O_Si_bridges": 39, "oxygens_on_one_Si": 18, "O_O_bonds": 0}, "structure_from_the_learned_potentials": {"cell_angstrom": [10.5, 10.5, 29.0], "elements": "O O Si O O O O Si Si O O Si O O O Si O O Si Si Si O O Si O O O Si O O Si Si O O O O O Si Si O O O Si Si O O Si O O Si O O O O O O O O O Si O Si Si O O O O Si Si O O Si O Hf O Hf O Hf Hf O O Hf Hf O O O O Hf O O O O O O O Hf O Hf O Hf O Hf O O Hf O O Hf O O O Hf O Hf O O O O O Hf O O O Hf O O O O Hf Hf O Hf Hf Hf O O O Hf O O O O O Hf O O Al O O O O Al Ac Al Ac Al O Al O O O Al O O", "tags": "01110100010100111001001000001100110001001010111011101010000110101111011111221112112122221122211211111212211122222222111112111212122112122221122211111111111111111111", "positions_angstrom": [[2.293, 9.936, 7.321], [7.792, 0.812, 10.313], [0.577, 8.608, 13.514], [8.302, 4.037, 17.365], [10.026, 10.475, 7.527], [7.567, 7.545, 12.747], [7.614, 9.796, 6.218], [3.198, 8.731, 6.727], [0.568, 2.601, 8.794], [3.178, 3.354, 13.476], [9.346, 1.275, 5.43], [2.864, 1.863, 14.065], [1.461, 1.271, 8.802], [9.196, 4.045, 5.561], [3.592, 2.593, 10.444], [6.332, 6.049, 9.91], [3.191, 9.29, 17.551], [6.15, 9.936, 8.373], [1.002, 10.329, 8.221], [6.461, 3.865, 11.749], [3.392, 6.002, 7.603], [3.493, 7.612, 7.88], [5.605, 2.687, 12.334], [0.441, 7.893, 5.927], [5.853, 1.203, 6.412], [0.282, 7.858, 7.568], [1.754, 5.787, 7.67], [6.083, 5.442, 6.869], [5.553, 6.995, 11.056], [5.242, 0.29, 10.752], [0.398, 6.431, 8.379], [9.341, 2.633, 6.35], [7.864, 6.419, 10.257], [5.912, 4.566, 10.384], [2.081, 8.043, 5.655], [0.166, 2.857, 7.252], [4.703, 9.292, 6.245], [3.063, 3.984, 9.868], [6.062, 10.117, 6.757], [10.09, 9.16, 5.346], [0.837, 3.93, 12.358], [6.029, 2.026, 8.872], [2.343, 4.454, 12.635], [9.2, 10.286, 6.121], [0.913, 9.453, 9.607], [1.516, 3.788, 9.372], [0.455, 8.31, 10.604], [9.614, 5.577, 7.783], [9.551, 1.654, 12.257], [6.041, 6.8, 12.601], [9.764, 2.464, 9.731], [6.267, 6.156, 8.312], [0.438, 5.657, 16.356], [4.55, 5.86, 6.402], [1.24, 8.378, 12.041], [10.116, 6.56, 5.415], [7.469, 5.895, 6.096], [5.995, 3.833, 6.873], [8.076, 2.392, 7.33], [6.312, 0.574, 9.601], [1.63, 9.355, 14.513], [9.087, 5.544, 6.206], [8.742, 2.016, 10.904], [3.85, 4.76, 8.573], [9.385, 8.379, 11.023], [7.023, 9.239, 15.03], [9.718, 9.526, 13.652], [8.642, 7.033, 11.513], [6.465, 2.39, 7.355], [7.939, 3.371, 11.366], [0.615, 6.817, 9.921], [2.575, 7.764, 17.64], [7.692, 2.414, 19.283], [8.253, 4.426, 19.386], [4.716, 0.487, 21.645], [8.208, 1.749, 23.224], [8.201, 6.771, 15.659], [1.229, 10.27, 19.07], [10.045, 3.667, 16.388], [6.454, 2.9, 23.653], [8.878, 6.314, 18.778], [6.612, 2.385, 17.478], [9.954, 4.335, 22.122], [6.394, 3.073, 15.69], [4.715, 5.737, 21.639], [9.961, 0.459, 23.598], [1.204, 0.492, 21.64], [4.71, 6.997, 23.221], [5.628, 9.276, 17.232], [4.916, 1.37, 17.978], [9.963, 8.15, 23.651], [8.211, 8.465, 21.838], [4.713, 8.464, 21.832], [2.474, 1.539, 18.894], [10.338, 1.434, 19.379], [4.709, 1.749, 23.224], [9.672, 1.862, 15.728], [4.615, 5.419, 19.462], [1.909, 5.609, 13.788], [3.326, 2.806, 17.274], [3.187, 4.43, 16.102], [1.205, 1.75, 23.223], [0.878, 0.115, 17.185], [1.205, 3.216, 21.831], [1.207, 7.0, 23.218], [2.997, 9.624, 19.98], [3.665, 0.84, 13.098], [9.674, 7.252, 17.065], [6.464, 0.459, 23.596], [4.708, 3.211, 21.829], [2.957, 5.707, 23.583], [9.961, 9.587, 22.124], [8.204, 5.743, 21.64], [2.956, 4.33, 22.119], [8.205, 3.216, 21.833], [1.199, 5.74, 21.638], [3.335, 1.614, 15.62], [9.431, 9.043, 16.031], [6.636, 9.672, 19.916], [0.13, 0.136, 15.431], [6.043, 6.927, 19.259], [2.958, 8.147, 23.649], [2.933, 4.179, 19.906], [1.236, 2.97, 19.599], [10.078, 4.114, 20.016], [6.458, 5.707, 23.597], [8.185, 8.55, 18.003], [6.458, 8.149, 23.654], [4.69, 10.051, 18.851], [6.464, 9.582, 22.127], [8.216, 0.492, 21.642], [8.493, 0.569, 19.474], [7.69, 7.745, 19.702], [6.456, 4.334, 22.123], [5.051, 4.016, 17.906], [9.956, 2.901, 23.651], [2.958, 0.458, 23.591], [8.21, 6.997, 23.225], [2.957, 2.899, 23.649], [3.382, 6.748, 18.599], [9.848, 9.542, 19.959], [1.21, 8.467, 21.827], [9.954, 5.708, 23.593], [2.961, 9.583, 22.124], [2.851, 7.222, 16.092], [10.407, 7.231, 14.14], [10.451, 2.69, 13.276], [6.408, 4.52, 20.08], [1.199, 3.326, 17.566], [0.985, 7.977, 17.991], [5.131, 7.22, 13.848], [7.342, 9.515, 16.753], [4.292, 9.276, 15.086], [4.459, 1.586, 11.601], [6.113, 5.294, 15.569], [8.486, 8.318, 14.515], [7.681, 0.611, 17.515], [2.103, 5.696, 15.619], [9.532, 5.887, 12.116], [1.217, 1.672, 14.083], [3.007, 4.966, 11.257], [0.031, 5.536, 13.456], [6.413, 5.171, 12.869], [9.94, 4.092, 14.388]]}, "structure_after_r2SCAN": {"cell_angstrom": [10.5, 10.5, 29.0], "elements": "O O Si O O O O Si Si O O Si O O O Si O O Si Si Si O O Si O O O Si O O Si Si O O O O O Si Si O O O Si Si O O Si O O Si O O O O O O O O O Si O Si Si O O O O Si Si O O Si O Hf O Hf O Hf Hf O O Hf Hf O O O O Hf O O O O O O O Hf O Hf O Hf O Hf O O Hf O O Hf O O O Hf O Hf O O O O O Hf O O O Hf O O O O Hf Hf O Hf Hf Hf O O O Hf O O O O O Hf O O Al O O O O Al Ac Al Ac Al O Al O O O Al O O", "tags": "01110100010100111001001000001100110001001010111011101010000110101111011111221112112122221122211211111212211122222222111112111212122112122221122211111111111111111111", "positions_angstrom": [[2.293, 9.936, 7.321], [7.786, 0.811, 10.305], [0.543, 8.514, 13.443], [8.178, 4.043, 17.049], [10.026, 10.475, 7.527], [7.411, 7.669, 12.533], [7.614, 9.796, 6.218], [3.198, 8.731, 6.727], [0.568, 2.601, 8.794], [3.182, 3.357, 13.304], [9.346, 1.275, 5.43], [2.833, 1.892, 13.918], [1.461, 1.271, 8.802], [9.196, 4.045, 5.561], [3.577, 2.584, 10.381], [6.319, 5.982, 9.876], [3.078, 9.403, 17.265], [6.15, 9.936, 8.373], [1.002, 10.329, 8.221], [6.486, 3.835, 11.688], [3.392, 6.002, 7.603], [3.493, 7.612, 7.88], [5.624, 2.656, 12.259], [0.441, 7.893, 5.927], [5.853, 1.203, 6.412], [0.282, 7.858, 7.568], [1.754, 5.787, 7.67], [6.083, 5.442, 6.869], [5.456, 6.941, 10.912], [5.236, 0.273, 10.717], [0.398, 6.431, 8.379], [9.341, 2.633, 6.35], [7.844, 6.332, 10.267], [5.94, 4.481, 10.301], [2.081, 8.043, 5.655], [0.166, 2.857, 7.252], [4.703, 9.292, 6.245], [3.049, 3.974, 9.817], [6.062, 10.117, 6.757], [10.09, 9.16, 5.346], [0.738, 3.926, 12.294], [6.029, 2.026, 8.872], [2.264, 4.417, 12.499], [9.2, 10.286, 6.121], [0.981, 9.437, 9.589], [1.5, 3.797, 9.342], [0.426, 8.293, 10.53], [9.614, 5.577, 7.783], [9.541, 1.588, 12.257], [5.953, 6.794, 12.447], [9.766, 2.444, 9.725], [6.267, 6.156, 8.312], [0.374, 5.608, 16.289], [4.55, 5.86, 6.402], [1.174, 8.249, 11.975], [10.116, 6.56, 5.415], [7.469, 5.895, 6.096], [5.995, 3.833, 6.873], [8.076, 2.392, 7.33], [6.317, 0.572, 9.586], [1.49, 9.522, 14.292], [9.087, 5.544, 6.206], [8.758, 1.988, 10.905], [3.85, 4.76, 8.573], [9.314, 8.45, 10.721], [6.774, 9.394, 14.725], [9.582, 9.222, 13.32], [8.579, 7.185, 11.393], [6.465, 2.39, 7.355], [7.993, 3.37, 11.39], [0.607, 6.78, 9.914], [2.525, 7.851, 17.361], [7.727, 2.421, 18.963], [8.185, 4.48, 19.053], [4.653, 0.428, 21.275], [8.145, 1.69, 22.854], [8.122, 6.922, 15.257], [1.147, 10.191, 18.684], [9.969, 3.722, 16.184], [6.391, 2.841, 23.283], [8.84, 6.332, 18.37], [6.565, 2.423, 17.184], [9.891, 4.275, 21.752], [6.237, 3.001, 15.395], [4.652, 5.677, 21.27], [9.898, 0.399, 23.228], [1.142, 0.433, 21.271], [4.647, 6.937, 22.851], [5.544, 9.394, 16.999], [4.868, 1.484, 17.796], [9.901, 8.09, 23.281], [8.148, 8.406, 21.468], [4.65, 8.404, 21.463], [2.415, 1.45, 18.606], [10.276, 1.371, 19.084], [4.646, 1.69, 22.854], [9.589, 2.031, 15.143], [4.565, 5.445, 19.119], [1.925, 5.591, 13.626], [3.285, 2.854, 17.085], [3.111, 4.498, 15.896], [1.143, 1.69, 22.853], [0.664, 0.228, 16.845], [1.142, 3.157, 21.462], [1.144, 6.94, 22.848], [2.901, 9.556, 19.66], [3.628, 0.838, 12.976], [9.582, 7.342, 16.597], [6.402, 0.399, 23.226], [4.645, 3.151, 21.459], [2.894, 5.648, 23.213], [9.898, 9.527, 21.755], [8.141, 5.683, 21.271], [2.894, 4.27, 21.749], [8.142, 3.156, 21.464], [1.137, 5.681, 21.268], [3.334, 1.661, 15.457], [9.152, 9.247, 15.691], [6.571, 9.679, 19.581], [-0.033, 0.217, 15.099], [6.05, 6.878, 18.948], [2.895, 8.088, 23.279], [2.906, 4.102, 19.497], [1.15, 2.874, 19.272], [10.008, 4.069, 19.648], [6.396, 5.648, 23.227], [8.087, 8.568, 17.631], [6.395, 8.089, 23.285], [4.594, 10.147, 18.593], [6.401, 9.523, 21.757], [8.153, 0.432, 21.273], [8.413, 0.559, 19.122], [7.693, 7.754, 19.323], [6.394, 4.274, 21.754], [5.023, 4.109, 17.567], [9.893, 2.841, 23.281], [2.895, 0.398, 23.222], [8.147, 6.937, 22.855], [2.894, 2.839, 23.279], [3.328, 6.838, 18.335], [9.748, 9.472, 19.6], [1.147, 8.407, 21.457], [9.892, 5.649, 23.223], [2.898, 9.523, 21.754], [2.811, 7.28, 15.842], [10.755, 7.193, 14.374], [10.298, 2.722, 13.331], [6.325, 4.443, 19.729], [1.138, 3.239, 17.264], [0.921, 8.101, 17.658], [5.032, 7.204, 13.673], [7.245, 9.593, 16.429], [4.209, 9.392, 14.803], [4.451, 1.59, 11.521], [5.732, 5.221, 15.317], [8.164, 8.449, 14.186], [7.629, 0.669, 17.165], [1.996, 5.77, 15.444], [9.564, 6.265, 12.192], [1.216, 1.745, 13.942], [2.964, 4.97, 11.162], [0.068, 5.622, 13.38], [6.394, 5.192, 12.734], [9.853, 4.273, 14.258]]}, "run_times": ["melt and quench of 2 cells with the learned potential PET-MAD, 64 runs (164 atoms): 2,962 to 7,570 s each on 4 vCPUs (AMD EPYC).", "r²SCAN relaxation, 128 runs (164 atoms): 256 to 1,338 s each on 16 vCPUs (AMD EPYC, Intel Xeon).", "HSE06 single point, 4 runs (164 atoms): 573 to 1,251 s each on 16 vCPUs (AMD EPYC, Intel Xeon)."]}